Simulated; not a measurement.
{"formula": "Rb2PdCl4", "space_group": "P4/mmm", "property": "relaxed structure and formation energy", "method": {"name": "r²SCAN+rVV10", "program": "dft"}, "notes": ["A learned potential took the relaxation's first steps, and DFT finished it. No distortion of lower symmetry was looked for, except any that an order of spins or orbitals brings, so the crystal may be unstable against one.", "The hull is built from a list of measured and predicted phases of these elements, in the same method. Most of those were relaxed by a learned potential and then loosely by DFT, which in a few left the potential's cell as it was.", "In our tests the cohesive energies of 22 transition metals missed by 0.4 eV per atom on average, and a compound carries its elements' errors in proportion.", "The formation energy is relative to bcc Rb, fcc Pd (ferromagnetic in r²SCAN+rVV10, unlike the real metal; the moments lower that metal by about 10 meV per Pd atom) and Cl₂ molecules.", "The relaxed crystal is itself among the listed phases, one from the Materials Project.", "In our tests on compounds of Rh, Ir, Pd, Pt or Au with oxygen or a halogen, the gap in r²SCAN+rVV10 was typically 30 to 50% narrower than HSE06's, which may itself be too wide."], "values": {"formation_energy_eV_per_atom": -1.667, "energy_above_hull_meV_per_atom": 0, "cohesive_energy_eV_per_atom": 3.29, "band_gap_eV": 1.85, "gap_is_direct": false, "least_direct_gap_eV": 1.86, "density_g_per_cm3": 3.17, "volume_Å3_per_atom": 31.35, "magnetic_order": "none", "dimensions_of_bonding": 3, "is_polar": false, "nearest_neighbours_Å": {"Pd–Cl": 2.32, "Rb–Cl": 3.32}, "neighbours": {"Rb": "8 Cl at 3.32 Å [distorted RbCl₈ cube]", "Pd": "4 Cl at 2.32 Å [PdCl₄ square]", "Cl": "1 Pd at 2.32 Å and 4 Rb at 3.32 Å"}, "lowest_mixture_of_other_formulas": [{"formula": "RbPdCl3", "space_group": "Pm-3m", "share_of_atoms": 0.714, "formation_energy_eV_per_atom": -1.408, "structure_is_from": "the Materials Project"}, {"formula": "RbCl", "space_group": "Pm-3m", "share_of_atoms": 0.286, "formation_energy_eV_per_atom": -2.282, "structure_is_from": "the Materials Project"}], "energy_above_that_mixture_meV_per_atom": -10}, "structure": {"cell": {"a": 7.179, "c": 4.258}, "sites": [["Rb", "2e", 0, 0.5, 0.5], ["Pd", "1a", 0, 0, 0], ["Cl", "4j", 0.2284, 0.2284, 0]], "relaxed_in": "r²SCAN+rVV10", "before_relaxation": {"source": "a calculated one from the Materials Project", "space_group": "P4/mmm", "cell": {"a": 7.251, "c": 4.346}, "sites": [["Rb", "2e", 0, 0.5, 0.5], ["Pd", "1a", 0, 0, 0], ["Cl", "4j", 0.2264, 0.2264, 0]]}}, "notes_on_the_results": {"notes": ["The RbCl in the mixture lies 5 meV per atom below its usual form, which is in space group Fm-3m (COD 9009736).", "No other structure of this formula was found to lie lower.", "No moments survive from a start with parallel spins.", "The band gap is indirect, from A to M. The least direct gap lies at M."], "on_the_method": {"known_error": "On compounds with a large volume per atom in our tests, it missed measured formation enthalpies by 0.06 eV per atom and volumes by 1.7% on average. Its competing phases and elements may have used any of our builds. Put on one zero, their energies agreed within 0.13 meV per atom in nine of ten, but about one magnetic run in fifty ended in another state."}}, "run_times": {"relaxation_and_ground_state": ["r²SCAN+rVV10 single point, 2 runs (7 atoms): 8 s (48 k-points, spin-polarised) and 9 s (180 k-points) on 4 vCPUs (AMD EPYC).", "r²SCAN+rVV10 relaxation (7 atoms, 48 k-points, 5 steps): 11 s on 4 vCPUs (AMD EPYC).", "r²SCAN+rVV10 single point with band energies, 2 runs (7 atoms, 48 k-points): 8 s (bands at 13 k-points) and 17 s (bands at 48 k-points) on 4 vCPUs (Intel Xeon).", "Together these used 3.5 vCPU-minutes."]}}